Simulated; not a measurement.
{"formula": "Ni2HfAl", "space_group": "Fm-3m", "property": "relaxed structure and ground state", "method": {"name": "MS2", "program": "VASP 6.6.1", "in_general": "The crystal is relaxed with density functional theory in VASP, a plane-wave PAW code, using MS2, a meta-GGA functional, with spin. DFT starts from a learned potential's guess (PET-MAD or PET-OMat) where that lies near the starting structure, and from the starting structure too where the guess goes far. A few collinear magnetic orders are tried wherever a moment survives, and the relaxation keeps the starting symmetry unless such an order lowers it. All this is at 0 K, for perfectly ordered crystals, without zero-point energy, spin–orbit coupling, a Hubbard U or long-range dispersion forces. VASP gives the energies, forces and stresses, and our own optimiser moves the atoms and the cell, with the stress corrected for the finite cutoff. In our tests, runs on one structure settled in states up to 0.17 eV per atom apart, and volumes were up to 8% too small."}, "values": {"volume_Å3_per_atom": 13.61, "density_g_per_cm3": 9.85, "formation_energy_eV_per_atom": -0.594, "band_gap_eV": 0.0, "magnetic_order": "none"}, "structure": {"cell": {"a": 6.016}, "sites": [["Ni", "8c", 0.25, 0.25, 0.25], ["Hf", "4a", 0, 0, 0], ["Al", "4b", 0.5, 0.5, 0.5]], "relaxed_in": "MS2", "starting_structure": "a calculated one from the Materials Project", "before_relaxation": {"space_group": "Fm-3m", "cell": {"a": 6.03}, "sites": [["Ni", "8c", 0.25, 0.25, 0.25], ["Hf", "4a", 0, 0, 0], ["Al", "4b", 0.5, 0.5, 0.5]]}}, "notes_on_the_results": {"notes": ["Relaxed Ni₂HfAl: space group Fm-3m, 4 atoms in the primitive cell, 13.61 Å³ per atom, 9.85 g/cm³", "Neighbours: Ni has 4 Al at 2.60 Å, 4 Hf at 2.60 Å and 6 Ni at 3.01 Å. Hf has 8 Ni at 2.60 Å and 6 Al at 3.01 Å. Al has 8 Ni at 2.60 Å and 6 Hf at 3.01 Å.", "Formation energy: −0.594 eV per atom, from ferromagnetic fcc Ni (space group Fm-3m), hcp Hf (space group P6_3/mmc) and fcc Al (space group Fm-3m).", "Magnetism: no moments.", "This is the lowest state found from eight collinear starts. On the structure relaxed from parallel spins, rougher runs with fewer k-points give the states these energies in meV per Ni: parallel (0.2 μB on Ni), −0.8; no moments, 0. With each relaxed and with the full k-points, the lowest of them loses its moments.", "Band gap (MS2): none, so it is a metal. The density of states at the Fermi level, averaged over about 0.1 eV, is 0.69 per eV per atom."]}, "run_times": {"this_calculation": ["VASP, MS2 single point, 11 runs (light settings): from 50 s (4 atoms, 432 k-points) to 12 min (8 atoms, 256 k-points, spin-polarised) on 4 vCPUs (AMD EPYC), summing to 51 min.", "The learned potential PET-OMat, finite-difference Hessian to precondition DFT's relaxation, 4 runs (4 atoms): 9 to 11 s each on 4 vCPUs (AMD EPYC), summing to 40 s.", "VASP, MS2 relaxation (4 atoms, 7×7×7 k-mesh, 3 steps): 4.4 min on 4 vCPUs (AMD EPYC).", "VASP, MS2 relaxation, 3 runs (4 atoms, 2,000 k-points, 3 steps): from 6.0 min to 20 min (spin-polarised) on 16 vCPUs (AMD EPYC), summing to 37 min.", "VASP, MS2 single point with band energies (4 atoms, 9×9×9 k-mesh, bands at 83 k-points): 3.5 min on 4 vCPUs (AMD EPYC).", "Together these used 14 vCPU-hours."]}}